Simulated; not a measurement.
{"fragment": "SiF", "formula": "SiF", "face": "C54-TiSi₂(131)", "about": "Part of a network of reactions for the thermal atomic layer deposition of TiSi2 on itself. The slab was cut from the crystal at rev-vdW-DF2's lattice (a = 4.805, b = 8.267, c = 8.541 Å), and is 7.5 Å thick, with its lowest 50% of atoms held and Si and Ti outermost. In rev-vdW-DF2 its surface energy is 10% above that of the lowest face that was tried, (111), at chemical potentials midway between those of the film's equilibria with its two neighbouring solids. In rev-vdW-DF2's tests of this slab with Cl, CO and an adatom, a finer k-mesh than the energies' moved an energy of adsorption by up to 0.01 eV (0.8%), a wider cell (where the site was the same) by 0.008 eV (0.5%), and more held layers by 0.01 eV (0.7%), where the percentages are of those energies' mean size. By rev-vdW-DF2's static energies this ending would take up more Si even at the film's Si-poor limit, so a lone fragment here binds to a face that would probably be partly covered. The film is taken to be this form of the crystal, though it may grow in another, or be amorphous.", "method": "Plane-wave PAW DFT. rev-vdW-DF2 made the structures and vibrations, from starts that learned potentials proposed, and r²SCAN+rVV10, optB88-vdW and RPBE are single points on those structures. optB88-vdW is close kin to rev-vdW-DF2, so their agreement shows little, and RPBE has no dispersion, so it binds large fragments too weakly. A star marks what is adsorbed. Each fragment is alone in its cell on a clean face, where a film that grows is crowded and rough. Energies are electronic, with no zero-point energy unless they say so. The slab is Ti24Si48, with its lowest 36 atoms held, in a cell of 1.11 nm² by 22.5 Å, with a dipole correction. Its k-mesh is 2×2 shifted for structures and 3×3 shifted for energies, which are extrapolated from a Gaussian smearing of 0.2 eV. Each energy had a search for lower electronic states. rev-vdW-DF2's also tested for a magnet, and the other methods have spin only where it found one. Free molecules and solids were relaxed in rev-vdW-DF2 too, in cells and meshes of their own, and each method has one cutoff for them and the slab. Atoms count as bonded within 1.22 times the sum of their covalent radii plus 0.1 Å, and hollows of different stacking aren't told apart. Wavenumbers are with the slab held still, so by the reduced mass the stretch of a bond to one of its atoms is too low, by up to about half where that atom is much the lighter.", "search": "The learned potential PET-MAD relaxed 40 starts, which were made by docking it at random sites. It then tried 16 changes to the lowest. Another learned potential relaxed 48 more starts. DFT relaxed 3 of the proposed structures.", "known_errors": ["Against 9 binding energies of H, O and small molecules on Ru, Rh and Ir, derived from measurements, the mean absolute error was 0.33 eV (29% of the mean size) in rev-vdW-DF2, 0.49 (43%) in r²SCAN+rVV10, 0.33 (29%) in optB88-vdW and 0.29 (25%) in RPBE. In rev-vdW-DF2, all of them were too strong. RPBE's error is mostly that of NH₃ and two alkanes, which it binds too weakly or not at all. In rev-vdW-DF2, 7 differences between them of over 0.2 eV (0.61 on average) were 25% off, and 100% had the right sign. So rev-vdW-DF2 missed our pass mark (0.2 eV and 25%, with differences under 50% off and 85% right in sign). Trends between faces are barely tested. No measured case had a halogen, a precursor or a large ligand, or was on Mo or a compound.", "A random 75 early fragments were searched again, about three times as hard and from another seed. In rev-vdW-DF2 that found a state over 0.1 eV lower (3% of a mean formation energy) in 6 of them, by at most 0.8 eV. The larger ones among them had had about 50 to 65 starts on PET-MAD, where later ones have 112."], "first_starts_that_became_something_else_on_PET-MAD": {"F* + Si*": 11}, "formation_energy_eV": {"reaction": "HF(g) + SiH4(g) → SiF* + 2.5 H2(g)", "rev-vdW-DF2": -1.95, "r²SCAN+rVV10": -2.06, "optB88-vdW": -1.9, "RPBE": -1.52, "range": "0.54 eV, 29% of their mean size (0.16 eV without RPBE)", "signs": "agree"}, "in_rev-vdW-DF2": {"bonded": "Si to 3 Si and 2 Ti", "bonds_to_the_slab_Å": {"Si2–Si(s)": [2.36, 2.37, 2.46], "Si2–Ti(s)": [2.78, 2.9]}, "own_bonds_Å": {"F1–Si2": 1.63}, "bader_charge_e": -0.38, "bader_charges_e": {"F1": -0.87, "Si2": 0.48}, "work_function_eV": {"clean": 4.38, "with_it": 4.73}, "d_band_centre_of_the_bonded_atoms_when_clean_eV": 0.95, "largest_move_of_a_slab_atom_Å": 0.21, "wavenumbers_cm-1": "84 108 216 217 296 807", "structure_Å": "F1 0.00 0.00 2.67; Si2 -0.08 0.04 1.05; Si(s) 1.09 -1.16 -0.62; Si(s) -1.94 0.15 -0.56; Si(s) -0.11 2.16 -0.02; Ti(s) 2.44 0.94 -0.10; Ti(s) -1.18 -2.23 -0.10"}, "doubts": ["Some of these results are doubtful; see the notes after them."], "notes_on_the_results": {"doubts": ["In DFT 2 of its 3 starts didn't stay whole, and the lowest of those became F* + Si*, so this minimum may be a high and short-lived one, whose energy is no guide to how strongly the face binds it."]}, "run_times": ["a search for a fragment's poses with the learned potential PET-MAD (74 atoms): 178 s on 16 vCPUs (Intel Xeon).", "relaxations with a learned potential, and not DFT (74 atoms): 6 s on one shared H100.", "rev-vdW-DF2 relaxation of a slab, 4 runs (72 to 74 atoms): 31 to 97 s each on 16 vCPUs (AMD EPYC).", "rev-vdW-DF2 single point on a slab, with a search for lower electronic states, 3 runs (72 to 74 atoms): 17 to 180 s each on 16 vCPUs (AMD EPYC, Intel Xeon).", "r²SCAN+rVV10 single point on a slab, with a search for lower electronic states, 2 runs (72 to 74 atoms): 66 to 97 s each on 16 vCPUs (AMD EPYC).", "optB88-vdW single point on a slab, with a search for lower electronic states, 2 runs (72 to 74 atoms): 27 to 41 s each on 16 vCPUs (AMD EPYC).", "RPBE single point on a slab, with a search for lower electronic states, 2 runs (72 to 74 atoms): 38 to 39 s each on 16 vCPUs (Intel Xeon).", "rev-vdW-DF2 force constants of an adsorbate by finite differences in the DFT code (74 atoms): 194 s on 16 vCPUs (Intel Xeon)."]}